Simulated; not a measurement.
{"formula": "BiMnO3", "space_group": "C2/c", "property": "phonon spectrum", "method": {"name": "harmonic phonons by finite displacements in r²SCAN+U", "program": "The DFT code for the forces and phonopy 4.13 for the interpolation, with our own scripts for the force constants and sums", "known_error": "In our tests of r²SCAN on magnetic insulators, mostly with a U, the highest optical frequency at Γ, without any longitudinal shift, was typically 1% from the measured one and at worst 35% (17 crystals), and the entropy, which lacks the spins' part, up to 22% too low (4)."}, "notes": ["The force constants are from frozen waves at 6 distinct wavevectors, on a superlattice that is at least 11 Å across.", "Its magnetic state has less symmetry than its space group, as has any distortion that comes with it, which can split modes, and where it makes two kinds of one named point, the softer is listed.", "The LO–TO splitting is from Born charges and ε∞ found by perturbation theory with PBEsol+U, on the crystal as relaxed in PBEsol+U, with a U of 3.9 eV on Mn, so the longitudinal modes and the highest frequency are less sure than the rest.", "The optical frequencies at Γ are without the shift of the longitudinal modes.", "The sums over the modes are given whether or not the crystal survives to each temperature, and leave out anharmonicity, thermal expansion and the spins' part.", "An instability between the calculated wavevectors could be missed, as could a weak one to a uniform strain.", "The Debye temperature is that of a Debye spectrum with the same mean frequency, and can lie far from the usual one, which rests on the sound waves.", "The dispersion's lines are in the reciprocal axes of the conventional cell, and run from Γ up to the wave that doubles the primitive cell. A point with * is interpolated, which is least sure for the lowest branches, and can make a real mode imaginary. At ζ = 0 the longitudinal modes have their shift for that direction.", "Wavevectors q are in the reciprocal axes of the conventional cell.", "The vibrations are calculated without spin–orbit coupling, which can shift them with such heavy atoms.", "The remaining notes are on the crystal's structure and ground state.", "In our tests on oxides, the gap in r²SCAN with a U missed measured ones by 0.5 eV on average, and was about as often too wide as too narrow.", "r²SCAN+U can choose the wrong magnetic order, or give one to a crystal that really has none."], "structure": {"cell": {"a": 9.583, "b": 5.634, "c": 9.891, "beta": 110.74}, "sites": [["Bi", "8f", 0.1366, 0.2161, 0.6261], ["Mn", "4c", 0.25, 0.25, 0], ["Mn", "4e", 0, 0.2133, 0.25], ["O", "8f", 0.0981, 0.1732, 0.0812], ["O", "8f", 0.147, 0.0453, 0.8358], ["O", "8f", 0.1465, 0.4325, 0.3684]], "relaxed_in": "r²SCAN+U (U = 1.7 eV on Mn)", "starting_structure": "a calculated one from the Materials Project"}, "values": {"has_imaginary_modes": false, "highest_frequency_cm-1": 606, "optical_frequencies_at_gamma_cm-1": [46, 73, 73, 74, 85, 88, 88, 98, 99, 106, 106, 131, 140, 186, 192, 200, 211, 222, 222, 232, 238, 240, 243, 276, 277, 277, 284, 311, 317, 321, 321, 341, 349, 351, 352, 353, 374, 374, 377, 405, 407, 409, 434, 438, 454, 457, 466, 473, 480, 509, 509, 527, 553, 556, 562, 584, 588], "highest_longitudinal_frequency_at_gamma_cm-1": 606, "frequencies_at_zone_boundary_cm-1": {"q = (1, 0, 0)": [29, 49, 57, 58, 69, 74, 76, 81, 89, 97, 102, 107, 110, 127, 136, 158, 173, 184, 201, 215, 216, 219, 236, 244, 247, 248, 267, 270, 271, 284, 316, 316, 324, 324, 333, 342, 354, 369, 386, 395, 397, 404, 405, 417, 420, 438, 438, 476, 479, 484, 490, 503, 510, 524, 532, 536, 558, 565, 591, 596], "q = (0, 0, 1/2)": [37, 37, 45, 45, 69, 69, 80, 80, 94, 94, 98, 98, 104, 104, 163, 163, 174, 174, 202, 202, 220, 220, 233, 233, 257, 257, 264, 264, 298, 298, 303, 303, 338, 338, 349, 349, 350, 350, 363, 363, 387, 387, 408, 408, 427, 427, 439, 439, 465, 465, 490, 490, 508, 508, 545, 545, 570, 570, 595, 595], "q = (1/2, 1/2, 0)": [54, 58, 63, 66, 70, 75, 77, 90, 91, 96, 104, 117, 140, 150, 152, 161, 169, 184, 186, 203, 209, 219, 224, 232, 240, 242, 252, 267, 278, 281, 302, 314, 316, 340, 344, 350, 357, 383, 383, 393, 400, 404, 411, 418, 424, 435, 453, 458, 470, 471, 498, 506, 510, 535, 543, 543, 556, 558, 587, 587], "q = (1/2, 1/2, 1/2)": [54, 55, 61, 70, 73, 74, 77, 84, 92, 94, 97, 122, 145, 146, 161, 166, 167, 188, 201, 201, 208, 216, 221, 222, 236, 251, 259, 260, 268, 284, 307, 316, 327, 330, 344, 362, 365, 375, 378, 387, 399, 405, 408, 423, 424, 427, 449, 460, 482, 487, 492, 498, 517, 530, 534, 548, 549, 557, 588, 591], "q = (1, 0, 1/2)": [54, 54, 65, 65, 70, 70, 87, 87, 96, 96, 100, 100, 106, 106, 149, 149, 170, 170, 211, 211, 224, 224, 230, 230, 250, 250, 270, 270, 281, 281, 309, 309, 326, 326, 345, 345, 360, 360, 389, 389, 401, 401, 416, 416, 424, 424, 451, 451, 474, 474, 497, 497, 520, 520, 548, 548, 568, 568, 581, 581]}, "dispersion_cm-1": {"(ζ, 0, 0)": {"ζ = 0": [0, 0, 0, 46, 73, 74, 75, 85, 88, 98, 99, 102, 106, 106, 131, 158, 186, 192, 203, 211, 221, 225, 232, 240, 242, 243, 276, 277, 281, 284, 316, 321, 321, 338, 341, 349, 351, 353, 373, 374, 377, 405, 407, 409, 426, 434, 438, 457, 464, 465, 473, 482, 509, 509, 527, 556, 562, 584, 588, 596], "ζ = 1/2*": [40, 45, 50, 61, 72, 77, 78, 86, 91, 94, 96, 98, 106, 116, 152, 162, 164, 173, 197, 217, 222, 224, 235, 236, 245, 251, 266, 271, 280, 287, 303, 317, 322, 327, 341, 341, 361, 365, 374, 390, 396, 400, 409, 414, 426, 427, 438, 456, 467, 476, 491, 495, 516, 520, 527, 544, 570, 575, 578, 598], "ζ = 1": [29, 49, 57, 58, 69, 74, 76, 81, 89, 97, 102, 107, 110, 127, 136, 158, 173, 184, 201, 215, 216, 219, 236, 244, 247, 248, 267, 270, 271, 284, 316, 316, 324, 324, 333, 342, 354, 369, 386, 395, 397, 404, 405, 417, 420, 438, 438, 476, 479, 484, 490, 503, 510, 524, 532, 536, 558, 565, 591, 596]}, "(0, ζ, 0)": {"ζ = 0": [0, 0, 0, 46, 73, 74, 74, 85, 88, 88, 98, 99, 106, 131, 133, 140, 186, 200, 201, 211, 222, 224, 232, 238, 240, 243, 276, 277, 277, 284, 311, 317, 321, 329, 341, 351, 352, 353, 373, 374, 377, 383, 405, 407, 409, 434, 438, 454, 457, 470, 480, 509, 509, 511, 527, 553, 558, 562, 584, 606], "ζ = 1/2*": [52, 60, 62, 72, 74, 76, 77, 78, 90, 101, 101, 114, 137, 140, 153, 170, 176, 182, 192, 195, 209, 221, 226, 233, 237, 243, 259, 261, 277, 285, 313, 315, 321, 321, 346, 357, 362, 370, 373, 388, 399, 405, 420, 422, 430, 433, 450, 462, 463, 472, 491, 505, 527, 531, 537, 549, 553, 559, 580, 588], "ζ = 1": [29, 49, 57, 58, 69, 74, 76, 81, 89, 97, 102, 107, 110, 127, 136, 158, 173, 184, 201, 215, 216, 219, 236, 244, 247, 248, 267, 270, 271, 284, 316, 316, 324, 324, 333, 342, 354, 369, 386, 395, 397, 404, 405, 417, 420, 438, 438, 476, 479, 484, 490, 503, 510, 524, 532, 536, 558, 565, 591, 596]}, "(0, 0, ζ)": {"ζ = 0": [0, 0, 0, 46, 73, 74, 78, 85, 88, 94, 98, 99, 106, 106, 131, 171, 186, 192, 200, 211, 221, 230, 232, 238, 240, 243, 276, 277, 280, 284, 316, 321, 321, 341, 343, 349, 351, 352, 353, 374, 377, 402, 405, 407, 409, 434, 438, 457, 465, 466, 473, 489, 509, 509, 530, 556, 562, 584, 585, 588], "ζ = 1/4*": [20, 24, 43, 47, 60, 73, 75, 85, 93, 94, 99, 99, 105, 107, 140, 171, 181, 184, 200, 209, 223, 225, 226, 236, 246, 251, 270, 271, 289, 291, 310, 312, 331, 339, 348, 349, 350, 350, 355, 370, 381, 393, 405, 407, 424, 433, 436, 443, 466, 467, 485, 487, 507, 510, 535, 553, 565, 577, 589, 594], "ζ = 1/2": [37, 37, 45, 45, 69, 69, 80, 80, 94, 94, 98, 98, 104, 104, 163, 163, 174, 174, 202, 202, 220, 220, 233, 233, 257, 257, 264, 264, 298, 298, 303, 303, 338, 338, 349, 349, 350, 350, 363, 363, 387, 387, 408, 408, 427, 427, 439, 439, 465, 465, 490, 490, 508, 508, 545, 545, 570, 570, 595, 595]}}, "density_of_states": {"bin_width_cm-1": 40, "percent_of_modes": [1, 11, 10, 4, 6, 9, 8, 6, 7, 8, 8, 6, 5, 7, 5, 0]}, "mean_frequency_cm-1": 299, "mean_frequency_by_element_cm-1": {"Bi": 99, "Mn": 274, "O": 374}, "debye_temperature_of_the_mean_frequency_K": 573, "widest_gap_cm-1": 0, "zero_point_energy_meV_per_atom": 55.6, "vibrational_free_energy_meV_per_atom": {"50 K": 55, "100 K": 53, "200 K": 41, "298 K": 21, "600 K": -80, "1000 K": -269}, "vibrational_entropy_J_per_K_mol_atoms": {"50 K": 2.4, "100 K": 7.0, "200 K": 16.0, "298 K": 23.5, "600 K": 39.1, "1000 K": 51.4}, "isochoric_heat_capacity_J_per_K_mol_atoms": {"50 K": 4.3, "100 K": 9.4, "200 K": 16.9, "298 K": 20.4, "600 K": 23.6, "1000 K": 24.5}, "isochoric_specific_heat_at_298_K_J_per_g_K": 0.328, "mean_on_site_force_constant_N_per_m": {"Bi": 180, "Mn": 290, "O": 149}, "rms_displacement_along_one_axis_at_298_K_Å": {"Bi": 0.081, "Mn": 0.068, "O": 0.095}, "rms_displacement_along_one_axis_at_0_K_Å": {"Bi": 0.032, "Mn": 0.038, "O": 0.06}, "rms_displacement_by_axis_at_298_K_Å": {"Bi": {"a": 0.08, "b": 0.078, "c": 0.085}, "Mn": {"a": 0.067, "b": 0.069, "c": 0.068}, "O": {"a": 0.093, "b": 0.091, "c": 0.101}}}, "measured": ["The measured highest Raman-active phonon that isn't an LO mode is 637 cm⁻¹, at 300 K, by Raman spectroscopy, on a single crystal (Toulemonde et al., Physical Review B, 2014).", "A measured frequency includes anharmonicity, which a harmonic one leaves out, and a mode that the measurement doesn't see can lie higher.", "Measured: highest zone-centre phonon 628 cm⁻¹ (monoclinic distorted perovskite, single crystal, 10 K, infrared reflectivity).", "Measured: highest zone-centre phonon 635 cm⁻¹ (monoclinic distorted perovskite, single crystal, 300 K, Raman)."], "ground_state": {"method": "r²SCAN+U", "program": "dft", "energy_above_hull_meV_per_atom": 23, "magnetic_order": "ferromagnetic"}, "notes_on_the_results": {"notes": ["The zone's boundary is listed only where a wave doubles the cell. The softest mode there has 69% of its kinetic energy on O and 23% on Bi. O moves furthest.", "The spectrum has no gap wider than 6 cm⁻¹.", "The forces are those of its calculated ferromagnetic order at 0 K.", "The remaining notes are on the crystal's structure and ground state.", "The crystal's relaxation began in space group Cc with 20 atoms in the primitive cell, and ended within 0.03 Å of the higher symmetry of space group C2/c."]}, "run_times": {"this_property": ["r²SCAN+U single point, 271 runs (spin-polarised): from 35 s (20 atoms, 240 k-points) to 14 min (40 atoms, 120 k-points) on 16 vCPUs, summing to 22 h.", "PBEsol+U single point, 4 runs (20 atoms, spin-polarised): from 17 s (24 k-points, light settings) to 32 s (32 k-points) on 4 vCPUs (Intel Xeon), summing to 89 s.", "PBEsol+U single point (20 atoms, 192 k-points, spin-polarised): 14 s on 16 vCPUs (AMD EPYC).", "PBEsol+U search for the lowest filling of the orbitals, 2 runs (20 atoms, 15 k-points, spin-polarised, light settings): 20 s to 1.7 min each on 4 vCPUs (Intel Xeon).", "PBEsol+U relaxation, 2 runs (20 atoms, spin-polarised): 13 s (160 k-points, 2 steps) and 76 s (75 k-points, 9 steps) on 16 vCPUs.", "PBEsol+U single point with band energies, 3 runs (20 atoms, 160 k-points, spin-polarised): from 16 s (bands at 47 k-points) to 89 s (bands at 164 k-points) on 16 vCPUs, summing to 2.7 min.", "PBEsol+U DFPT permittivity and Born charges with their ground state (20 atoms, 160 k-points, further k-points of its own for the field's response, spin-polarised): 10 min on 16 vCPUs (Intel Xeon).", "phonopy, phonon spectrum and thermal properties from given force constants (20 atoms): 12 s on 4 vCPUs (AMD EPYC).", "phonopy, phonon density of states from given force constants (20 atoms): 6 s on 4 vCPUs (AMD EPYC).", "phonopy, phonon dispersion from given force constants (20 atoms): 2 s on 4 vCPUs (AMD EPYC).", "Together these used 350 vCPU-hours."]}}